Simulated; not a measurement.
{"formula": "Cu2ZnSiSe2S2", "space_group": "C2", "property": "orbital make-up of the electronic states", "method": {"name": "r²SCAN, with Löwdin's projections of the states", "program": "our DFT code", "known_error": "In our tests on 61 crystals, our DFT code and VASP agreed within 0.05 eV on a centre and 1 point on a share nine times in ten, but another choice of orbitals often changes a share by 10 to 60% of itself, and typically moves a centre by 0.1 eV, or by 0.3 for an early metal's d and 0.7 for a metal's p."}, "notes": ["Our DFT code projects the states on free atoms' orbitals, made orthogonal by Löwdin's method, and our own script averages over energy, so counts and shares are approximate.", "A shell's centre is the mean energy of the middle 80% of its filled states, over all its element's atoms, and its marks are the means around their 10% and 90% points. Its count includes its share of the bonds, so a formally empty shell has one too.", "In our tests against measurement (in arXiv:1505.05245 and arXiv:2007.11150), r²SCAN put the d states of Zn and Cd 1.6 to 3.2 eV too high.", "Energies are from the valence-band top, and states are counted down to −12 eV, or −17 for Zn 3d, Si 3p, Se 4p and S 3p. A shell may have gaps between its marks, so its centre is a mean and needn't be a level. Weight in a distant band can pull a mark far out, and the centre too.", "The shares of the highest filled and the lowest empty state are means over any states that are degenerate with them. Those within 0.3 eV can differ, since a flatter band nearby can outweigh that state.", "These states are calculated without spin–orbit coupling, which would split Se 4p.", "The remaining notes are on the crystal's structure and ground state.", "r²SCAN puts Cu's and Ag's filled d levels too high, so such a compound's gap is typically 0.6 to 1.1 eV too narrow, and can close."], "caution": "Some of these results are doubtful; see the notes after them.", "structure": {"cell": {"a": 12.006, "b": 5.363, "c": 5.373, "beta": 116.04}, "sites": [["Cu", "4c", 0.2502, 0, 0.2811], ["Zn", "2a", 0, 0.4911, 0], ["Si", "2b", 0, 0.0148, 0.5], ["Se", "4c", 0.1277, 0.7682, 0.8631], ["S", "4c", 0.1204, 0.2381, 0.3859]], "relaxed_in": "r²SCAN", "starting_structure": "a calculated one from the Open Quantum Materials Database"}, "values": {"filled_shells": {"Cu 3d": {"electrons_per_atom": 9.8, "centre_eV": -1.88, "lower_mark_eV": -3.8, "upper_mark_eV": -0.8}, "Zn 3d": {"electrons_per_atom": 10.0, "centre_eV": -7.52, "lower_mark_eV": -7.7, "upper_mark_eV": -6.9}, "Si 3p": {"electrons_per_atom": 2.2, "centre_eV": null, "lower_mark_eV": null, "upper_mark_eV": -2.7}, "Se 4p": {"electrons_per_atom": 4.8, "centre_eV": -3.83, "lower_mark_eV": -6.6, "upper_mark_eV": -0.9}, "S 3p": {"electrons_per_atom": 4.9, "centre_eV": -4.52, "lower_mark_eV": -7.2, "upper_mark_eV": -1.4}}, "shares_within_0.3_eV_of_the_valence_band_top_percent": {"Cu 3d": 49, "Se 4p": 27, "S 3p": 20, "Si 3p": 1, "the rest": 3}, "shares_within_0.3_eV_of_the_conduction_band_bottom_percent": {"Se 4p": 11, "S 3p": 8, "Cu 3d": 3, "Si 3p": 1, "the rest": 78}, "shares_of_the_highest_filled_state_percent": {"Cu 3d": 47, "Se 4p": 27, "S 3p": 23, "the rest": 2}, "shares_of_the_lowest_empty_state_percent": {"Se 4p": 8, "S 3p": 5, "Cu 3d": 3, "the rest": 85}}, "ground_state": {"method": "r²SCAN", "program": "our DFT code", "energy_above_hull_meV_per_atom": 10, "magnetic_order": "none"}, "notes_on_the_results": {"notes": ["Part of Si 3p lies far down, among the s bands, which pull its lower mark down to −14.3 eV, and can pull its centre too, which comes out at −7.48 eV, so neither is given as a value.", "The rest of the states lies in shells that aren't named, such as most elements' outer s, or in no orbital, as between the atoms. At the conduction-band bottom it is so large that the named shells are a poor description. Most metals' empty p shells aren't projected on, so their neighbours' counts and shares take in part of that weight."]}, "run_times": {"this_property": ["Our DFT code, r²SCAN single point with density of states (8 atoms, 5×5×5 k-mesh, 12×12×12 k-mesh for the density of states): 31 s on 16 vCPUs (AMD EPYC)."]}}